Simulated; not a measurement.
{"formula": "IrAs3", "space_group": "Im-3", "property": "point defect", "of": {"defect": "N on As's site"}, "method": {"name": "HSE06 supercell at one k-point, with the atoms held where r²SCAN left them after a search in PBEsol, and corrected for its size", "program": "VASP 6.6.1, with our DFT code for the band gap and the permittivities, our DFT code for the step to the valence-band top, and pydefect 0.10.1 for the correction", "known_error": "This sort of defect wasn't checked systematically, but donors' levels deeper than 0.1 eV were 0.3 eV from measured ones on average, and anion vacancies' 0.5 eV. Any check of this hybrid's levels against measurement, here or in the notes, used r²SCAN's step from the supercell's highest filled level to the valence-band top. None was repeated with the hybrid's own step, which is used here. That step is calculated in our DFT code, and is taken to be the same in VASP."}, "notes": ["Charges from +2 to −2 were calculated, in a supercell of 64 atoms whose images lie 12.0 Å apart. There, at one mean-value k-point, away from Γ, VASP relaxed 17 defect structures with PBEsol, and then, with r²SCAN, the best at each charge that the defect held. A relaxation stops, often at its first step in the second functional, once it is predicted to gain under 4 meV more in the first or 8 meV in the second, and that gain is counted. One that runs out of steps may have up to 50 meV left. The size correction (after Kumagai and Oba) uses a static permittivity of 18.9, from our DFT code's perturbation theory with r²SCAN. That functional gives this crystal a direct gap of only 0.39 eV, so the permittivity is a rough one, from a coarse k-mesh that avoids the points of high symmetry.", "An electron that might trap itself beside it wasn't sought. Only the nearest neighbours are listed, so longer bonds may be left out."], "caution": "Some of these results are doubtful; see the notes after them.", "values": {"host_band_gap_eV": 0.75, "stable_charges": [0, -1, -2], "transition_levels": [{"charges": "0/-1", "above_valence_band_eV": null, "below_conduction_band_eV": null}, {"charges": "-1/-2", "above_valence_band_eV": 0.27, "below_conduction_band_eV": 0.49}]}, "structure": {"cell": {"a": 8.514}, "sites": [["Ir", "8c", 0.25, 0.25, 0.25], ["As", "24g", 0, 0.1451, 0.3479]], "relaxed_in": "r²SCAN", "starting_structure": "a measured one from the Crystallography Open Database"}, "ground_state": {"method": "r²SCAN", "program": "our DFT code", "energy_above_hull_meV_per_atom": 0, "magnetic_order": "none"}, "notes_on_the_results": {"notes": ["VASP then ran HSE06 on three of the defect's structures and on the perfect cell, with the atoms held. Those are the states that were stable in r²SCAN or might become so, and the hybrid hasn't tested any other charge. The valence-band top is the perfect cell's highest level, moved by HSE06's own step from its k-point to the true top, and the gap of 0.8 eV is HSE06's by our DFT code. These values leave out spin–orbit coupling, which widens the ground state's gap by 0.03 eV. The step from the perfect cell's highest filled level to the valence-band top is 1.08 eV, by two HSE06 runs in our DFT code on r²SCAN's structures: the perfect supercell at its one k-point, and the crystal's own cell on a k-mesh. Having only one k-point shifts that level, usually downwards through the exact exchange, and counting the step from it cancels that error.", "A carrier that is widely spread in r²SCAN isn't shown to be localised in the hybrid. In so small a cell its exchange with itself and the size correction then make its level too deep, so that isn't settled. In our tests such acceptors came out 0.15 to 0.35 eV deeper than measured.", "As the Fermi level rises through the gap, the defect's charge goes from 0 to −1, then −2. (0/−1) isn't settled, and came out 0.04 eV above the valence-band top and 0.71 eV below the conduction-band bottom. (−1/−2) lies 0.27 eV above the valence-band top and 0.49 eV below the conduction-band bottom. No positive state was found to be stable in the gap.", "Counting from the valence-band top, the study from r²SCAN's energies, in the same gap, has (0/−1) not settled; (−1/−2) at 0.20 eV.", "At a charge of 0, it has 2 As at 2.07 to 2.33 Å and 2 Ir at 2.40 to 2.44 Å, where As had 2 Ir at 2.45 Å and 2 As at 2.47 to 2.59 Å. At a charge of −1, with one unpaired electron and 46% of the atoms' spin on one As, it has 1 As at 1.82 Å and 2 Ir at 2.27 to 2.30 Å, where As had 2 Ir at 2.45 Å and 2 As at 2.47 to 2.59 Å (of which 1 As is now 3.89 Å away), and lies 0.7 Å off the site. At a charge of −2, it has 1 As at 1.83 Å and 2 Ir at 2.27 to 2.31 Å, where As had 2 Ir at 2.45 Å and 2 As at 2.47 to 2.59 Å (of which 1 As is now 4.42 Å away), and lies 0.7 Å off the site, and one As atom has moved 1.2 Å away from the defect's site.", "The remaining notes are on the crystal's structure and ground state.", "In r²SCAN, a gap as narrow as this crystal's is often half the real one, or less."]}, "run_times": {"this_property": ["Our DFT code, r²SCAN single point (16 atoms, 3×3×3 k-mesh): 6 s on 4 vCPUs (AMD EPYC).", "Our DFT code, HSE06 single point (16 atoms, 4×4×4 k-mesh): 39 s on 16 vCPUs (AMD EPYC).", "Our DFT code, r²SCAN single point with band energies (16 atoms, 4×4×4 k-mesh, bands at 4 k-points): 13 s on 4 vCPUs (AMD EPYC).", "Our DFT code, r²SCAN DFPT permittivity and Born charges with their ground state (16 atoms, 3×3×3 k-mesh): 4.1 min on 16 vCPUs (AMD EPYC).", "Our DFT code, r²SCAN DFPT Γ-point phonons with their ground state (16 atoms, 3×3×3 k-mesh): 8.6 min on 16 vCPUs (AMD EPYC).", "pydefect, finite-size charge corrections, 17 runs: 2 to 3 s each on 4 vCPUs (Intel Xeon), summing to 37 s.", "Our DFT code, HSE06 single point of the perfect supercell for the step to the valence-band top (64 atoms, 1 k-point): 43 s on 16 vCPUs (Intel Xeon).", "Our DFT code, HSE06 single point with band edges for the step to the valence-band top (16 atoms, 64 k-points): 37 s on 16 vCPUs (Intel Xeon).", "Its runs, timed or not, include those on the perfect crystal, and the semilocal search for the defect's structures."]}}